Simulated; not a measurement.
{"formula": "LaNpN3", "space_group": "Imma", "property": "magnetic ground state among collinear orders", "method": {"name": "r²SCAN", "program": "dft", "known_error": "On compounds of Ce, Yb and the actinides in our tests, it told rightly whether a magnet has a net moment or is an antiferromagnet in 29 of 41, and gave moments to 30 of 43 that have no magnetic order."}, "notes": ["The moments are spins alone, and a site's is that within a sphere whose radius is about 0.4 of its atom's shortest bond.", "The values with spin–orbit coupling rest on a further run, with no atom moved and the spins started along c. All the others leave it out. A small change in an actinide's spin doesn't show that the coupling matters little.", "A partly filled 5f shell has several states in r²SCAN, and a calculation can end in one that is up to 0.1 eV per atom above the lowest, with another gap and another ranking of the magnetic orders.", "The moments on neptunium are the spins alone, without the orbital moment, which opposes the spin and is usually as large or larger. The real moments on neptunium, and their order, may be quite different, or they may vanish.", "The fillings of the 5f orbitals in these states weren't compared, so some of the difference between them may not be a coupling of the spins.", "r²SCAN puts the filled 5f levels of neptunium too high and the empty ones too low, so the real gap may be much wider than r²SCAN's.", "With spin–orbit coupling a gap in r²SCAN is usually too narrow, so it needn't be nearer the real one than the gap without."], "caution": "Some of these results are doubtful; see the notes after them.", "values": {"magnetic_order": "antiferromagnetic", "kind_of_order_is_decided_in_this_method": true, "net_moment_μB_per_formula_unit": 0.0, "site_moments_μB": {"Np": [1.21, -1.21]}, "with_spin_orbit": {"sizes_of_spin_moments_μB": {"Np": 1.12}}, "without_it_on_the_same_k_points": {"sizes_of_spin_moments_μB": {"Np": 1.21}}, "list_of_orders": [{"order": "the ground state's order (spins opposed in all of the Np–Np pairs at 4.20 Å and none at 5.90 Å)", "energy_meV_per_magnetic_atom": -41}, {"order": "spins opposed in 2/3 of the Np–Np pairs at 4.20 Å and none at 5.90 Å", "energy_meV_per_magnetic_atom": -29}, {"order": "spins opposed in 2/3 of the Np–Np pairs at 4.20 Å and all at 5.90 Å", "energy_meV_per_magnetic_atom": -26}, {"order": "spins opposed in half of the Np–Np pairs at 4.20 Å and all at 5.90 Å", "energy_meV_per_magnetic_atom": -18.1}, {"order": "parallel spins", "energy_meV_per_magnetic_atom": 0}]}, "structure": {"cell": {"a": 5.905, "b": 8.388, "c": 5.991}, "sites": [["La", "4e", 0, 0.25, 0.4898], ["Np", "4a", 0, 0, 0], ["N", "4e", 0, 0.25, 0.9077], ["N", "8g", 0.25, 0.0516, 0.25]], "relaxed_in": "r²SCAN", "starting_structure": "a calculated one, made by putting other elements into a structure from the Materials Project or the Crystallography Open Database and relaxing it with the learned potential PET-OMat"}, "ground_state": {"method": "r²SCAN", "program": "dft", "energy_above_hull_meV_per_atom": 8}, "notes_on_the_results": {"notes": ["By their coarse meshes of k-points, the list's energies can be several meV off.", "The crystal lies 8 meV per atom above another structure of this formula, one built by analogy with a form of LaUN₃, in space group Pnma.", "Spins are opposed in all of the Np–Np pairs at 4.20 Å and in none at 5.90 Å. The spins form alternating (011) layers, 2.4 Å apart. The pairs that N bridges at over 140° are Np–N–Np at 4.20 Å (150 to 157°), all opposed.", "This is the lowest state found from nine collinear starts. The list's distances and energies, per Np, are from rougher runs with fewer k-points, on the structure relaxed from parallel spins. With the full k-points, and relaxed only where that promised a gain, this state lies 41 meV per Np below parallel spins. Relaxing this order promised next to no gain, so its structure is the one to which the parallel start relaxed. The list leaves out further states, from −14.6 up."]}}